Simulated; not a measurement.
{"formula": "PbO2", "space_group": "Pa-3", "property": "surface energy and work function", "of": {"face": "(1 0 0)", "terminations": ["half a plane of O, with Pb at 0.88 Å beneath it as cut", "half a plane of O, with O at 0.93 Å beneath it as cut"]}, "method": {"name": "r²SCAN on a slab", "program": "dft", "known_error": "In our r²SCAN tests, work functions were 0.2 eV too low on average and up to 0.7 (37 faces of 16 crystals), and five elements' mean surface energies within 21% of measurement; compounds' are untested."}, "notes": ["The surface stress is rough: in our test on one face of a metal, it went from 0.8 to 1.9 N/m with the mesh and the thickness.", "The cut leaves half of one plane on each side, and a face that ends in a whole plane can have very different values.", "The cut breaks 17.4 Pb–O (2.19 Å) bonds per nm², for the two new faces together.", "The slab's two sides differ, so its energy and stress are their means, and any pair of numbers is in the order of the terminations.", "The slab is bare and stoichiometric. A learned potential (PET-OMat) chose its cut and starting positions, from which r²SCAN relaxed it, with its middle held. A reconstruction may have been missed, and no other thickness was tried.", "The values leave out spin–orbit coupling."], "caution": "Some of these results are doubtful; see the notes after them.", "values": {"mean_surface_energy_J_per_m2": 0.81, "work_function_eV": null, "mean_tensile_surface_stress_averaged_over_directions_N_per_m": -1.3, "outer_atoms_move_out_from_slab_middle_A": [{"O": 0.24}, {"O": 0.89}]}, "structure": {"cell": {"a": 5.367}, "sites": [["Pb", "4a", 0, 0, 0], ["O", "8c", 0.3369, 0.3369, 0.3369]], "relaxed_in": "r²SCAN", "starting_structure": "a calculated one from the Materials Cloud three-dimensional crystals database, as copied in the data set Massive Atomic Diversity", "slab": {"atoms": 24, "thickness_A": 10.7, "surface_cell": {"a": 5.37, "b": 5.37, "gamma": 90.0}}}, "ground_state": {"method": "r²SCAN", "program": "dft", "energy_above_hull_meV_per_atom": 35, "magnetic_order": "none"}, "notes_on_the_results": {"notes": ["The crystal has next to no gap, but the slab has one of 0.55 eV, and its Fermi level is taken at the middle of that. So its levels are unreliable, and aren't given as values.", "Relaxing forms new O–O bonds of 1.21 Å.", "It moves O atoms by up to 2.6 Å, so the values are of a face that has rearranged, and may no longer end as it was cut.", "The crystal has no moments, but the slab lies lower with spin, which was started as parallel moments on the O atoms that had paired up. No other start was tried. It ends with a net moment of 2.0 μB. Within atomic spheres, the moments' sizes are 0.56 to 0.57 μB on 2 paired O.", "In the relaxed slab 1 O₂ lies 3.19 Å from any other atom. So the values are those of an oxygen-poor face together with molecular O₂, loose or weakly bound, which a real face may lose.", "The remaining notes are on the crystal's structure and ground state.", "The crystal lies 35 meV per atom above another structure of this formula, a measured one (COD 9014175) in space group P4_2/mnm.", "The ground state's bands, in r²SCAN, touch or overlap only slightly, and that functional can close a real gap."]}, "run_times": {"this_property": ["The learned potential PET-OMat, first guess at the structure, which DFT may not use (12 atoms): 8 s on 4 vCPUs (AMD EPYC).", "The learned potential PET-OMat, screening and relaxations of candidate slabs, 4 runs (at most 112 atoms): from 58 s (1 face) to 4.0 min (9 faces) on 16 vCPUs (AMD EPYC), summing to 7.3 min.", "r²SCAN relaxation in a fixed cell (84 atoms, 15 k-points, cell with vacuum, 10 steps): 7 s on one H100 GPU.", "r²SCAN relaxation in a fixed cell, 3 runs (cell with vacuum): from 18 s (48 atoms, 25 k-points, 5 steps) to 4.9 min (24 atoms, 49 k-points, spin-polarised, 18 steps) on 16 vCPUs, summing to 6.6 min.", "r²SCAN single point, 3 runs (cell with vacuum): from 25 s (48 atoms, 64 k-points) to 3.7 min (24 atoms, 121 k-points, spin-polarised) on 16 vCPUs, summing to 6.1 min.", "r²SCAN single point, 5 runs: from 26 s (12 atoms, 1,573 k-points) to 7.2 min (24 atoms, 49 k-points, spin-polarised, cell with vacuum) on 4 vCPUs, summing to 15 min.", "r²SCAN single point with band energies (84 atoms, 40 k-points, bands at 17 k-points, cell with vacuum): 7 s on one H100 GPU.", "r²SCAN single point with band energies, 2 runs (cell with vacuum): 34 s (48 atoms, 64 k-points, bands at 8 k-points) and 4.3 min (24 atoms, 121 k-points, bands at 38 k-points, spin-polarised) on 16 vCPUs.", "Together these used 7.6 vCPU-hours and 14 s of an H100.", "These runs were for 3 cuts of its faces together."]}}